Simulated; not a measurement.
{"formula": "K3LiTl2I6", "space_group": "C2/m", "property": "relaxed structure and formation energy", "method": {"name": "r²SCAN+rVV10", "program": "our DFT code"}, "notes": ["A learned potential took the relaxation's first steps, and DFT finished it. No distortion of lower symmetry was looked for, except any that an order of spins or orbitals brings, so the crystal may be unstable against one.", "The values with spin–orbit coupling rest on a further run, with no atom moved. All the others leave it out. In our tests on six compounds, our DFT code and VASP differed by 0.01 eV per atom on average in the coupling's effect on the formation energy.", "The hull is built from a list of measured and predicted phases of these elements, in the same method. Most of those were relaxed by a learned potential and then loosely by DFT, which in a few left the potential's cell as it was.", "Without spin–orbit coupling, which lowers free atoms of Tl, Pb, Bi and Po, the cohesive energy is too high.", "A label such as K1 counts that element's sites, in the structure's order.", "The formation energy is relative to bcc K, bcc Li, hcp Tl and solid I₂.", "Our list of phases has no other structure of this formula, so none was compared.", "Without spin–orbit coupling, the gap in r²SCAN+rVV10 of a halide of Tl or Pb is typically about 10% too narrow.", "With spin–orbit coupling a gap in r²SCAN+rVV10 is usually too narrow, so it needn't be nearer the real one than the gap without."], "values": {"formation_energy_eV_per_atom": -1.282, "energy_above_hull_meV_per_atom": 35, "cohesive_energy_eV_per_atom": 2.77, "band_gap_eV": 3.48, "gap_is_direct": false, "least_direct_gap_eV": 3.6, "density_g_per_cm3": 4.47, "volume_Å3_per_atom": 40.06, "magnetic_order": "none", "formation_energy_with_spin_orbit_eV_per_atom": -1.244, "band_gap_with_spin_orbit_eV": 3.18, "least_direct_gap_with_spin_orbit_eV": 3.3, "dimensions_of_bonding": 3, "is_polar": false, "nearest_neighbours_Å": {"Li–I": 3.16, "K–I": 3.42, "Tl–I": 3.44}, "neighbours": {"K1": "6 I (4 at 3.42 and 2 at 3.66 Å) [KI₆ octahedron, angles 82 to 98°]", "K2": "6 I (2 at 3.43, 2 at 3.48 and 2 at 3.57 Å) [KI₆ octahedron, angles 81 to 95°]", "Li": "6 I (4 at 3.16 and 2 at 3.20 Å) [LiI₆ octahedron]", "Tl": "6 I (2 at 3.44, 2 at 3.46 and 2 at 3.48 Å) [TlI₆ octahedron, angles 80 to 95°]", "I1": "1 Li at 3.20 Å, 2 Tl at 3.44 Å and 3 K (2 at 3.48 and 1 at 3.66 Å)", "I2": "1 Li at 3.16 Å, 3 K (1 at 3.42, 1 at 3.43 and 1 at 3.57 Å) and 2 Tl at 3.46 and 3.48 Å"}, "lowest_mixture_of_other_formulas": [{"formula": "K2LiI3", "space_group": "Pnma", "share_of_atoms": 0.5, "formation_energy_eV_per_atom": -1.585, "structure_is_from": "Alexandria"}, {"formula": "TlI", "space_group": "Cmcm", "share_of_atoms": 0.333, "formation_energy_eV_per_atom": -0.724, "structure_is_from": "the Materials Project"}, {"formula": "KI", "space_group": "Fm-3m", "share_of_atoms": 0.167, "formation_energy_eV_per_atom": -1.693, "structure_is_from": "the Materials Project"}], "energy_above_that_mixture_meV_per_atom": 35}, "structure": {"cell": {"a": 8.443, "b": 14.561, "c": 8.315, "beta": 109.87}, "sites": [["K", "2a", 0, 0, 0], ["K", "4g", 0, 0.3231, 0], ["Li", "2d", 0, 0.5, 0.5], ["Tl", "4h", 0, 0.1629, 0.5], ["I", "4i", 0.2746, 0, 0.7412], ["I", "8j", 0.2304, 0.3461, 0.7333]], "relaxed_in": "r²SCAN+rVV10", "before_relaxation": {"source": "a calculated one from the Alexandria database", "space_group": "C2/m", "cell": {"a": 8.581, "b": 14.868, "c": 8.49, "beta": 109.82}, "sites": [["K", "2a", 0, 0, 0], ["K", "4g", 0, 0.3261, 0], ["Li", "2d", 0, 0.5, 0.5], ["Tl", "4h", 0, 0.1642, 0.5], ["I", "4i", 0.2768, 0, 0.7317], ["I", "8j", 0.2315, 0.3463, 0.7343]]}}, "notes_on_the_results": {"notes": ["Through its 6 I, Li shares edges with 6 Tl. Through its 6 I, Tl shares edges with 3 Li and 3 Tl. That count leaves out K.", "No moments survive from a start with parallel spins.", "The band gap is indirect, from the zone-boundary point k = (0.5, 0.5, 0) to the zone-boundary point k = (0, 0, 0.5). The least direct gap lies at the zone-boundary point k = (0, 0, 0.5). Here k is in the reciprocal axes of the conventional cell."], "on_the_method": {"known_error": "On compounds with a large volume per atom in our tests, it missed measured formation enthalpies by 0.06 eV per atom and volumes by 1.7% on average. Its competing phases and elements may have used any of our builds. Put on one zero, their energies agreed within 0.13 meV per atom in nine of ten, but about one magnetic run in fifty ended in another state."}}, "run_times": {"relaxation_and_ground_state": ["The learned potential PET-MAD, first guess at the structure, which DFT may not use (12 atoms): 12 s on 4 vCPUs (AMD EPYC).", "Our DFT code, r²SCAN+rVV10 single point, 2 runs (12 atoms): 14 s (18 k-points) and 26 s (3×3×3 k-mesh, spin-polarised) on 4 vCPUs (Intel Xeon).", "Our DFT code, r²SCAN+rVV10 relaxation, 2 runs (12 atoms): 13 s (3×3×3 k-mesh, 6 steps) and 24 s (100 k-points, 2 steps) on 16 vCPUs (Intel Xeon).", "Our DFT code, r²SCAN+rVV10 single point with band energies, 3 runs (12 atoms, 3×3×3 k-mesh): from 16 s (bands at 51 k-points) to 24 s (bands at 76 k-points) on 16 vCPUs (Intel Xeon), summing to 57 s.", "Our DFT code, r²SCAN+rVV10+SOC single point with band energies, 2 runs (12 atoms, 18 k-points): 19 s (with a search for the band edges over many further k-points) and 20 s (bands at 11 k-points) on 16 vCPUs (Intel Xeon).", "Together these used 39 vCPU-minutes."]}}